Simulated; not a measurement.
{"formula": "Mg6Se5S", "space_group": "C2/m", "property": "dielectric response", "method": {"name": "r²SCAN perturbation theory, at 0 K", "program": "dft", "known_error": "In our tests against measurements, in r²SCAN, electronic permittivities of main-group and closed-shell compounds were typically 4% too high (65 crystals), and static ones under 20 were 4% off (85, mostly measured at room temperature)."}, "notes": ["The indices and the reflectance, at normal incidence, hold well below the gap and above the vibrations, and the polarisability is by Clausius and Mossotti's relation. A single permittivity is a mean over directions, and the single index and the reflectance follow from the mean electronic permittivity. The principal indices are listed lowest first, and the birefringence is their spread.", "Tensors have x along a and y in the plane of a and b, and a Born tensor is that of the atom at its site's listed position, with a row for each direction of the field. An element's sites are numbered in the structure's order.", "The listed frequencies are harmonic, at Γ and transverse, with each degenerate set given once. Stability away from Γ wasn't calculated.", "The remaining notes are on the crystal's structure and ground state.", "The gap in r²SCAN is typically 20 to 30% too narrow, by our tests."], "caution": "Some of these results are doubtful; see the notes after them.", "structure": {"cell": {"a": 6.65, "b": 11.519, "c": 6.648, "beta": 109.47}, "sites": [["Mg", "4i", 0.2573, 0, 0.7463], ["Mg", "8j", 0.2447, 0.3375, 0.7469], ["Se", "2a", 0, 0, 0], ["Se", "4g", 0, 0.3331, 0], ["Se", "4h", 0, 0.1669, 0.5], ["S", "2d", 0, 0.5, 0.5]], "relaxed_in": "r²SCAN", "starting_structure": "a calculated one from the Alexandria database"}, "values": {"static_permittivity": 17.1, "electronic_permittivity": 5.61, "ionic_permittivity": 11.5, "refractive_index": 2.37, "principal_refractive_indices": [2.367, 2.368, 2.37], "birefringence": 0.002, "reflectance_below_the_gap": 0.165, "electronic_polarisability_Å3_per_formula_unit": 34.7, "static_permittivity_tensor": [[17.2, 0, 0], [0, 17.1, 0], [0, 0, 17.2]], "electronic_permittivity_tensor": [[5.61, 0, 0], [0, 5.6, 0], [0, 0, 5.61]], "born_charges_e": [{"site": "Mg1", "mean": 2.4, "tensor": [[2.37, 0, 0.03], [0, 2.43, 0], [0.03, 0, 2.39]]}, {"site": "Mg2", "mean": 2.4, "tensor": [[2.41, 0.02, -0.02], [0.03, 2.38, 0.03], [-0.02, 0.03, 2.4]]}, {"site": "Se1", "mean": -2.38, "tensor": [[-2.39, 0, 0.01], [0, -2.38, 0], [0, 0, -2.37]]}, {"site": "Se2", "mean": -2.38, "tensor": [[-2.39, 0, 0], [0, -2.39, 0], [0, 0, -2.37]]}, {"site": "Se3", "mean": -2.35, "tensor": [[-2.35, 0, 0], [0, -2.34, 0], [0, 0, -2.36]]}, {"site": "S", "mean": -2.55, "tensor": [[-2.54, 0, 0], [0, -2.56, 0], [0.01, 0, -2.56]]}], "infrared_active_frequencies_cm-1": [107, 108, 116, 132, 141, 141, 156, 170, 177, 198, 203, 204, 210, 222, 228, 230, 245, 251], "permittivity_that_each_adds": [0.0, 0.0, 0.04, 0.05, 0.11, 0.6, 1.39, 2.06, 1.42, 0.56, 2.13, 1.26, 1.34, 0.29, 0.08, 0.09, 0.11, 0.0], "other_optical_frequencies_cm-1": [110, 121, 127, 129, 147, 163, 165, 175, 196, 201, 216, 222, 243, 248, 339], "highest_polar_longitudinal_frequency_cm-1": 333}, "ground_state": {"method": "r²SCAN", "program": "dft", "energy_above_hull_meV_per_atom": 16, "magnetic_order": "none"}, "notes_on_the_results": {"notes": ["The k-mesh may be coarse for the vibrations. It wasn't refined further, since a small error in their forces would change the static permittivity by under 4%.", "Of the 11.5 that the ions add to the mean permittivity, 2.13 comes from the vibration at 203 cm⁻¹ (kinetic energy 70% Mg, 19% S and 11% Se), 2.06 from that at 170 cm⁻¹ (59% Mg and 40% Se) and 1.42 from that at 177 cm⁻¹ (60% Se and 38% Mg). The lowest vibration that adds 0.1 or more is at 141 cm⁻¹ (64% Se and 32% Mg), and adds 0.11. The polar vibrations' mean frequency, weighted by what each adds and taken over inverse squares, is 182 cm⁻¹.", "The lowest optical vibration's kinetic energy is 95% Se, and the highest one's 100% Mg.", "The structure's symmetry forbids piezoelectricity."]}, "run_times": {"this_property": ["r²SCAN DFPT Γ-point phonons, permittivity and Born charges with their ground state (12 atoms, 4×4×4 k-mesh, further k-points of its own for the field's response): 51 s on 16 vCPUs (AMD EPYC)."]}}